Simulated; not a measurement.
{"formula": "Mg4B2S6O25", "space_group": "P-3", "property": "Bader charges", "method": {"name": "r²SCAN, with Bader's analysis of the density", "program": "our DFT code", "known_error": "In our tests on over 100 crystals, our DFT code's and VASP's mean charges of an element differed by 0.01 e in the median, and by about 0.3 e at most, in perchlorates, where our DFT code's match a calculation with all the electrons."}, "notes": ["Sites are numbered by element in the order of the structure's list, and are given only where an element's atoms differ by 0.05 e or more.", "A Bader charge is not an oxidation state: in a salt it's usually smaller, and in an alloy it also counts how the atoms share the space.", "Our own script averages the atoms' charges, and gives any maximum of the density on a bond between two like atoms of a non-metal or metalloid to those atoms.", "The remaining notes are on the crystal's structure and ground state.", "The gap in r²SCAN is typically 20 to 30% too narrow, by our tests."], "values": {"mean_charges_e": {"Mg": 1.8, "B": 2.48, "S": 4.14, "O": -1.48}, "charges_of_unlike_sites_e": {"O1": -1.65, "O2": -1.48, "O3": -1.49, "O4": -1.46, "O5": -1.46}, "mean_basin_volumes_Å3": {"Mg": 4.7, "B": 1.1, "S": 3.3, "O": 15.1}}, "structure": {"cell": {"a": 8.022, "c": 7.511}, "sites": [["Mg", "2d", "1/3", "2/3", 0.0464], ["Mg", "2d", "1/3", "2/3", 0.4469], ["B", "2c", 0, 0, 0.1798], ["S", "6g", 0.0405, 0.3529, 0.7481], ["O", "1a", 0, 0, 0], ["O", "6g", 0.0553, 0.864, 0.2622], ["O", "6g", 0.1224, 0.6089, 0.2468], ["O", "6g", 0.1561, 0.4235, 0.9092], ["O", "6g", 0.1523, 0.4325, 0.5869]], "relaxed_in": "r²SCAN", "starting_structure": "a calculated one from the Open Quantum Materials Database"}, "ground_state": {"method": "r²SCAN", "program": "our DFT code", "energy_above_hull_meV_per_atom": 0, "magnetic_order": "none"}, "run_times": {"this_property": ["Our DFT code, r²SCAN single point with Bader charges (37 atoms, 5×5×5 k-mesh): 23 s on 16 vCPUs (AMD EPYC)."]}}